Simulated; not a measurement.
{"formula": "K2MgGeSe4", "space_group": "I-42m", "property": "band gap under pressure", "method": {"name": "r²SCAN+rVV10, from cells of slightly less and more volume with the shape and atoms relaxed, at 0 K", "program": "dft", "known_error": "In our tests of r²SCAN on nine mostly stiff crystals without moments, the gap's dE/d ln V was on average 1.0 eV from the measured one and its dE/dP 7 meV per GPa, though a soft crystal's error per GPa can be many times that."}, "notes": ["The remaining notes are on the crystal's structure and ground state.", "The gap in r²SCAN+rVV10 is typically 20 to 30% too narrow, by our tests."], "caution": "Some of these results are doubtful; see the notes after them.", "values": {"gap_slope_with_pressure_meV_per_GPa": -44.8, "gap_slope_with_log_volume_eV": 1.21, "least_direct_gap_slope_with_log_volume_eV": 0.56, "hydrostatic_bulk_modulus_GPa": 26.9}, "structure": {"cell": {"a": 7.973, "c": 6.638}, "sites": [["K", "4c", 0, 0.5, 0], ["Mg", "2a", 0, 0, 0], ["Ge", "2b", 0, 0, 0.5], ["Se", "8i", 0.1645, 0.1645, 0.2753]], "relaxed_in": "r²SCAN+rVV10", "starting_structure": "a calculated one, made by putting other elements into a structure from the Materials Project or the Crystallography Open Database and relaxing it with the learned potential PET-OMat"}, "ground_state": {"method": "r²SCAN+rVV10", "program": "dft", "energy_above_hull_meV_per_atom": 0, "band_gap_eV": 2.33, "magnetic_order": "none"}, "notes_on_the_results": {"notes": ["With 2% less and more volume (steps of 0.02 in ln V), and the shape and atoms relaxed, the pressure changes by +0.56 and −0.51 GPa, which is a bulk modulus of 26.9 GPa. Each 1% of volume changes a by 0.39% and c by 0.21%.", "The r²SCAN+rVV10 gap changes by −24 meV when squeezed and by +24 meV when stretched, so dE/d ln V is 1.21 eV and dE/dP is −44.8 meV per GPa.", "The least direct gap changes by −11 meV when squeezed and by +12 meV when stretched, so its dE/d ln V is 0.56 eV and its dE/dP is −21.0 meV per GPa.", "A slope of under 1 eV in the volume is within the method's error, so even its sign is unsure."]}, "run_times": {"this_property": ["r²SCAN+rVV10 relaxation in a fixed cell, 5 runs (8 atoms, 192 k-points): from 6 s (1 step) to 13 s (3 steps) on 16 vCPUs, summing to 41 s.", "r²SCAN+rVV10 single point with band energies, 3 runs (8 atoms, 45 k-points, bands at 40 k-points): 9 to 10 s each on 4 vCPUs (AMD EPYC), summing to 29 s.", "Together these used 13 vCPU-minutes."]}}